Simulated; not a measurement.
{"formula": "Bi2O2(SO4)", "space_group": "C2/c", "property": "point defect", "of": {"defect": "N on O's site", "site": ["O", "8f", 0.09, 0.3561, 0.7826]}, "method": {"name": "HSE06 supercell at one k-point, with the atoms held where r²SCAN left them after a search in PBEsol, and corrected for its size", "program": "VASP 6.6.1, with our DFT code for the band gap and the permittivities, and pydefect 0.10.1 for the correction", "known_error": "Only two deep acceptors' levels were checked, which were 0.06 and 0.13 eV deeper than measured."}, "notes": ["Each charge's spin was chosen in PBEsol, at a k-point that splits degenerate levels, so a higher one may be the true one. Only the nearest neighbours are listed, so longer bonds may be left out.", "In such a compound of Bi, HSE06's gap may be too wide as well as too narrow, and the levels' depths err with it.", "The remaining notes are on the crystal's structure and ground state.", "With spin–orbit coupling a gap in r²SCAN is usually too narrow, so it needn't be nearer the real one than the gap without."], "caution": "Some of these results are doubtful; see the notes after them.", "values": {"host_band_gap_eV": 4.04, "stable_charges": [1, 0, -1], "transition_levels": [{"charges": "+1/0", "above_valence_band_eV": 0.31, "below_conduction_band_eV": 3.72}, {"charges": "0/-1", "above_valence_band_eV": 0.83, "below_conduction_band_eV": 3.2}]}, "structure": {"cell": {"a": 14.227, "b": 4.229, "c": 8.191, "beta": 106.66}, "sites": [["Bi", "8f", 0.1678, -0.0115, 0.0833], ["S", "4e", 0, 0.4499, 0.25], ["O", "8f", 0.0084, 0.246, 0.4006], ["O", "8f", 0.09, 0.3561, 0.7826], ["O", "8f", 0.248, 0.4735, 0.622]], "relaxed_in": "r²SCAN", "starting_structure": "a calculated one from the Open Quantum Materials Database"}, "ground_state": {"method": "r²SCAN", "program": "our DFT code", "energy_above_hull_meV_per_atom": 0, "magnetic_order": "none"}, "notes_on_the_results": {"notes": ["Charges from +1 to −1 were calculated, in a supercell of 90 atoms whose images lie 9.5 Å apart. There, at one mean-value k-point, away from Γ, VASP relaxed ten defect structures with PBEsol, and then, with r²SCAN, the best at each charge that the defect held. A relaxation stops, often at its first step in the second functional, once it is predicted to gain under 4 meV more in the first or 8 meV in the second, and that gain is counted. One that runs out of steps may have up to 50 meV left. The size correction (after Kumagai and Oba) uses a static permittivity of 23 to 59 by axis. Of three sites it is on the one that is lowest at a charge of −1, by 0.12 and 0.16 eV in PBEsol. Its other charges were started only there, and on another site its levels may differ.", "VASP then ran HSE06 on three of the defect's structures and on the perfect cell, with the atoms held. Those are the states that were stable in r²SCAN or might become so, and the hybrid hasn't tested any other charge. The valence-band top is the perfect cell's highest level, moved by r²SCAN's step from its k-point to the true top, and the gap of 4.0 eV is HSE06's by our DFT code. These values leave out spin–orbit coupling, which narrows the ground state's gap by 0.65 eV.", "As the Fermi level rises through the gap, the defect's charge goes from +1 to 0, then −1. (+1/0) lies 0.31 eV above the valence-band top and 3.72 eV below the conduction-band bottom. (0/−1) lies 0.83 eV above the valence-band top and 3.20 eV below the conduction-band bottom.", "Counting from the valence-band top, the study from r²SCAN's energies, in the same gap, has (0/−1) at 0.94 eV.", "At a charge of −1, it has 1 S at 1.54 Å, where O had 1 S at 1.48 Å. At a charge of 0, with one unpaired electron and 69% of the atoms' spin on one N, it has 1 S at 1.57 Å, where O had 1 S at 1.48 Å. At a charge of +1, with two unpaired electrons and 56% of the atoms' spin on one N, it has 1 S at 1.60 Å, where O had 1 S at 1.48 Å.", "At a charge of +1, HSE06 leaves a force of 1.8 eV/Å, net of any in the perfect cell, on an atom, so that state might gain up to some tenths of an eV by relaxing.", "The remaining notes are on the crystal's structure and ground state.", "Without spin–orbit coupling, a wide gap in r²SCAN of an oxide of Bi is typically within about 10% of the measured edge of absorption."]}, "run_times": {"this_property": ["Our DFT code, r²SCAN single point (18 atoms, 36 k-points): 14 s on 4 vCPUs (Intel Xeon Platinum 8259CL).", "Our DFT code, HSE06 single point with band energies (18 atoms, 25 k-points, bands at 5 k-points): 57 s on 16 vCPUs (AMD EPYC).", "Our DFT code, r²SCAN single point with band energies (18 atoms, 80 k-points, bands at 4 k-points): 14 s on 4 vCPUs (AMD EPYC).", "Our DFT code, r²SCAN DFPT Γ-point phonons, permittivity and Born charges with their ground state (18 atoms, 36 k-points, further k-points of its own for the field's response): 30 s on 16 vCPUs (AMD EPYC).", "Our DFT code, r²SCAN DFPT Γ-point phonons with their ground state (18 atoms, 144 k-points): 60 s on 16 vCPUs (AMD EPYC).", "pydefect, finite-size charge corrections, 11 runs: 2 to 4 s each on 4 vCPUs, summing to 27 s.", "Its runs, timed or not, include those on the perfect crystal, and the semilocal search for the defect's structures."]}}